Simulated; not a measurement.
{"film": "Ni", "face": "Ni(111)", "precursor": "Ni(CH2CHCH2)2", "co_reactants": ["O2", "CH3OH"], "about": "A calculated cycle of thermal atomic layer deposition (ALD), in growth on one face of the film itself, so it says nothing of nucleation on another material. Its values are calculated, and use a measurement only where they say so. The precursor and the process may never have been tried, and volatility wasn't calculated. * marks an adsorbed species, (g) a gas and (s) a solid. Formulas show which atoms are joined, and no multiple bonds.", "caveat": "In rev-vdW-DF2's tests of this slab with Cl, CO and an adatom, a finer k-mesh than the energies' moved an energy of adsorption by up to 0.01 eV (0.8%), a wider cell (where the site was the same) by 0.007 eV (0.4%), and more held layers by 0.01 eV (0.6%), where the percentages are of those energies' mean size. r²SCAN+rVV10 makes the clean slab a stronger magnet than rev-vdW-DF2 does (0.81 μB an atom against 0.65), and can stand apart on it: counted from CH₄ and H₂, it puts a C atom 0.48 eV higher, against at most 0.13 on the pure metals without spin.", "series": ["Thermal ALD on Ni(111) with O2 and then CH3OH, in which the metal's precursor changes", "Thermal ALD on Ni(111) from Ni(CH2CHCH2)2, in which the co-reactant changes", "Thermal ALD from Ni(CH2CHCH2)2 and O2 and then CH3OH, in which the film or its face changes"], "conditions": "Ni(CH2CHCH2)2 at 10 Pa for 2 s, then O2 at 100 Pa for 10 s, then CH3OH at 100 Pa for 10 s, each followed by 5 s in vacuum.", "method": {"slab": "The slab was cut from the crystal at rev-vdW-DF2's lattice (a = 3.497 Å), and is 6.1 Å thick, with its lowest 50% of atoms held. It's a magnet in rev-vdW-DF2, with up to 0.7 μB on an atom, and the learned potentials that proposed its structures take no spin.", "dft": "Plane-wave PAW DFT in our DFT code. Each adsorbed fragment and each step was calculated alone on a slab about 11 to 14 Å wide. Learned potentials proposed poses and paths, and rev-vdW-DF2 gave the structures and the adsorbates' harmonic vibrations. r²SCAN+rVV10, optB88-vdW and RPBE are single points on those. optB88-vdW is close kin to rev-vdW-DF2, so their agreement shows little. RPBE has no dispersion, and can leave a molecule unbound on those structures, which acts as a false barrier to its landing, so its kinetics means little for bulky precursors.", "network": "The steps were listed by rule: the loss of each ligand, the scissions of small fragments, chosen transfers of H and of ligands, and the ways to volatile products. A step outside that list may be faster. A metal complex or silane that any of our cycles doses is taken only in the pose in which it lands, even where a step makes it on the face. Some have a form that is lower by 0.2 to about 2 eV, so such a step can be far too slow. A larger ligand breaks down only by the one or two routes that a rough search with the learned potential PET-MAD found easiest, and takes H in one order. That choice matters: for one Ru precursor, adding other cycles' carbon fragments cut the growth 7 to 600 times, and the precursor's own deposition thousands of times.", "rates": "Harmonic transition-state theory, on the adsorbates' own modes less a saddle's lowest, with those under 50 cm⁻¹ raised to that, and ideal gases with their full entropy. There's no tunnelling, and equivalent paths count once. Diffusion and a molecule's landing in its adsorbed state are assumed to have no barrier. An atom joins or leaves a solid, with no barrier, as a bare adatom. On a flat face a lone one usually lies well above the solid, so the last ligand may leave more easily at a real step or island. A metal atom can also do so with one of the face's O, as at a kink, and in a further run with one halogen. Either can give etching, which may or may not be real. Where DFT's layers of a compound film's own elements, or of Al or Zn, gather into islands, atoms also pass straight between those and the solids, which can speed etching as well as growth, though a step's values are a lone adatom's. Other atoms first have to leave theirs.", "simulation": "Our own mean-field rate equations, with 15 sites a nm² and nothing fitted to measurements, ran from the clean face for up to 100 cycles. Residues can go on building up for thousands, so even a growth that isn't marked as still changing may later fall, or stop. By-products never return, one with a metal, Si or B but no C or H leaves no faster than its vapour pressure in that functional allows (where it isn't also a reactant, and the calculated solids and 100 Pa of O2 can make it up; RPBE's is often many powers of ten above the others', and can give false etching), and the face keeps its structure. In a cycle, residues stay on top and block the face, and a solid that their chemical potentials favour is only noted. The precursor was also run by itself, on the steps that all its cycles on this face share, and once more with its metal's carbides, nitrides, oxides and phosphides free to grow and one atomic layer of the film within reach. Any carbon of its own can also become graphite, with no barrier, in a third such run, and in no other. In those three its own O, and its N except on a nitride, are crowded as its other fragments are. No other solid has a surface of its own, so the model can miss the growth of an oxide that ends a real window. The cycles ended sooner only where they repeated exactly, or were very slow to integrate. Any others are marked as still changing if their deposit varied by over 5% plus 0.005 atoms a nm² in the last 30, unless they swing. A swing's mean can depend on the time steps. Bare foreign adatoms that are under 1e-20 a site name no solid, unless the face also holds islands of them, or bare carbon chains.", "crowding": "A fragment's binding weakens as in DFT's layers of it, or of one with the same two or more atoms other than H, and steeply beyond the densest, which a small cell can make too sharp for a large ligand. Any other, and NH3, is raised by the layer's spreading pressure times its van der Waals footprint, and if it's volatile by at most its binding. Any attraction in DFT's layers is left out, unless single atoms gather into islands. A gas with a calculated vapour pressure counts as volatile above 1e-4 Pa, a sharp switch that can itself start or stop the growth. Only this cycle's own layers lend their curves, so another cycle on this face may crowd the same fragment differently. A molecule that may lie on top of the layer takes almost no room, so one that evaporates slowly can pile up past a layer. A metal complex's saddle is raised as its reactants are, and any other by the mean of its two sides. There are no hydrogen bonds between unlike species, so NH3 and H2O are hindered too much. In 5678 of our rev-vdW-DF2 calculations of a fragment or a saddle in a layer of another, made after this rule was chosen, the mean rise was 0.52 eV, and 0.80 eV by this rule, whose mean error was 0.50 eV (77% of the rises' mean size). 40% of those layers were of O, CO, Cl or F, and 75% on pure metals. A full layer can jam, since a step's products need their whole size in it, which can give a false lack of growth. Growth can be very sensitive to those sizes: making one residue 7% smaller cut one cycle's a hundredfold, and giving fragments that differ only in H their own sizes, in place of one, moved some onsets by over 200 K, in several functionals alike. The model also assumes that H crowds only H, that bare metal atoms crowd only each other, that a co-reactant's own O, N, halogen, Si, B, Al or Zn species crowd only each other (but for O beside a halide or oxide precursor), and that all the rest crowd each other. In DFT's layers those groups do crowd each other. The assumption stands in for a real layer's defects and for reactions on top of it, so the groups' amounts can add up to more than a real face holds. One further run has a single group. Where a layer was calculated in two cells, and its lone fragment binds more strongly in the wider one than in the narrower, that gain is left out, as is any smaller repulsion."}, "checks_against_measurements": ["This model missed our pass mark against published processes (70% of each outcome right, and temperatures within 50 K, better than guessing their median and 75% in order). So did an earlier version, whose cases guided its changes. It ran at its own doses, on flat faces, and is fitted to no case, but wasn't built blind to any. Growth counted, self-limited or not, at any temperature that the paper tried, unless one foreign solid stayed favoured. The figures are rev-vdW-DF2's. Its new cases are too few for a pass. Of 6 processes that grew the metal, it grew it in 3, but all of those are just old cases with one more dose. In 6 that grew an oxide or a nitride, it grew no metal, but nothing else either. For 7 precursors, its temperatures of decomposition were a mean 219 K from the published ones (42% of the absolute temperature; +162 K with its sign), or 120 K (23%; +40 K) if their carbon can become graphite, against 85 K for guessing their median. Many of the published ones are only upper bounds, and one is disputed. On the old cases, which are no test of the changes, it grew the metal in 19 of the 24 that did (RPBE in 4, and rev-vdW-DF2 in 2 if every adsorbate crowds every other), and wrongly in 3 of the 11 that didn't. It was off by 78 K (16%; +58 K) in 18 lowest reported temperatures of growth, against 47 K for guessing, and by 267 K (50%; +255 K) in 8 of decomposition, or 126 K (24%; +37 K) with graphite, against 86 K. Temperatures outside 50 to 650 °C count as those ends, and without graphite 9 of the 15 precursors didn't decompose below 650 °C. Most of the processes that grew the metal burn the ligands of Ru, Rh or Ir, and none confirms the model's growth from a chloride, or of a silicide or an aluminide.", "The model also missed our pass mark on published processes for Co, Cu, Ni, Pt, W and four nitrides, with no silicide or aluminide among them. They were listed beforehand, but the model was then changed after runs on closely related cycles, and a few weren't calculated. In rev-vdW-DF2 it grew the metal in 13 of 15 that did (7 if every adsorbate crowds every other, and 4 in RPBE), though two of those were only a Cu precursor's own decomposition. The count stayed at 13 until more of nitrogen's steps were added, which made it 14, but that came after these results had been seen, so the gain is no test. It grew the metal in just 2 of 12 more that had been set aside as poorer tests. It grew a conducting nitride in 2 of 10 that did, and only from 450 °C. Of 28 that gave an oxide, another nitride or nothing, it wrongly grew the conductor in 11 (4 with that crowding), and nothing in 14. With O₂ or O₃ as the only co-reactant, all 12 processes of Co, Cu, Ni and W really gave oxides, but it gave the metal in 7. It was off by a mean 122 K (23% of the absolute temperature; +89 K with its sign) in 11 lowest reported temperatures of growth, most of all on the nitrides, against 79 K for guessing their median. In 11 temperatures of decomposition, many only bounds and none on Cu or Ni, it was off by 264 K (51%; +264 K), or 135 K (26%; +84 K) with graphite, against 66 K. Those figures count as 650 °C the 2 that didn't grow below that, and the 7 that didn't decompose (1 with graphite).", "Against the tabulated enthalpies of 26 whole reactions of 12 precursors (halides, carbonyls and RuO₄), for each molecule of precursor, the mean absolute error was 1.57 eV (47% of the mean size) in rev-vdW-DF2, 1.59 (47%) in r²SCAN+rVV10, 1.94 (57%) in optB88-vdW and 1.76 (52%) in RPBE. Every one was too far uphill in every method, so the methods' spread doesn't show this error. VASP repeated three of them in all but RPBE, and was a further 0.05 to 0.36 eV uphill (2% to 13% of the error). In rev-vdW-DF2, 93 differences between them of over 0.3 eV (5.1 on average) were 15% off, and 95% had the right sign. So rev-vdW-DF2 missed our pass mark (0.5 eV and 15%). For 3 that burn two precursors' ligands, the mean absolute error was 5.53 eV (8.9% of the mean size) in rev-vdW-DF2, 4.46 (7.1%) in r²SCAN+rVV10, 5.67 (9.1%) in optB88-vdW and 4.88 (7.8%) in RPBE. So rev-vdW-DF2 missed our pass mark (the same).", "Against 15 barriers of small molecules on Ru, Rh, Ir and NiAl, derived from measurements (three are those of functionals that match molecular beams, one of them RPBE), the mean absolute error was 0.41 eV (46% of the mean size) in rev-vdW-DF2, 0.50 (55%) in r²SCAN+rVV10, 0.35 (39%) in optB88-vdW and 0.16 (18%) in RPBE. On average rev-vdW-DF2 put the 7 from the gas 0.56 eV (77%) too low, the 5 splittings on the surface 0.29 eV (31%) too low and the 3 recombinations 0.28 eV (22%) too high. In rev-vdW-DF2, 29 differences between them of over 0.2 eV (0.87 on average) were 58% off, and 86% had the right sign. So rev-vdW-DF2 missed our pass mark (0.2 eV and 25%, with differences under 50% off and 85% right in sign). RPBE met it. Trends between faces are barely tested. No measured case had a halogen, a precursor or a large ligand, or was on Mo or a silicide.", "Against 9 binding energies of H, O and small molecules on Ru, Rh and Ir, derived from measurements, the mean absolute error was 0.33 eV (29% of the mean size) in rev-vdW-DF2, 0.49 (43%) in r²SCAN+rVV10, 0.33 (29%) in optB88-vdW and 0.29 (25%) in RPBE. In rev-vdW-DF2, all of them were too strong. RPBE's error is mostly that of NH₃ and two alkanes, which it binds too weakly or not at all. In rev-vdW-DF2, 7 differences between them of over 0.2 eV (0.61 on average) were 25% off, and 100% had the right sign. So rev-vdW-DF2 missed our pass mark (0.2 eV and 25%, with differences under 50% off and 85% right in sign). Trends between faces are barely tested. No measured case had a halogen, a precursor or a large ligand, or was on Mo or a compound."], "this_network": {"fragments": 54, "steps": {"with a saddle": 108, "with an estimated top": 1}, "layers": 11}, "how_steps_are_given": "Each functional's list is the reaction energy and the barrier (electronic, in eV), and log10 of the rate constant per second at 200, 300 and 400 °C. All are for the bare face, and count from reactants that lie apart, so crowding changes them. A rate is the constant times each reactant's coverage, and a landing's is for one site at its dose's pressure. The bonds and the prefactor are rev-vdW-DF2's, and the prefactor goes with the electronic barrier at 300 °C. The lists of fastest steps rank only scissions, chosen transfers and desorption, and not additions or most other reverse steps, which may be faster.", "cycle": {"simulation": "rev-vdW-DF2's at 200 °C", "outcome": "self-limited growth", "its last cycle's balance for each Ni atom, to two figures, without traces but with side reactions, which an endless supply of gas can make huge": "Ni(CH2CHCH2)2(g) + 7 CH3OH(g) + 7.1 O2(g) → Ni(s) + 7.2 CO2(g) + 0.25 C2H2(g) + 5.2 CO(g) + 17 H2(g) + 1.4 H2O(g)", "doubt": "For its gases to leave at 200 °C, the model's crowding has to weaken their binding: C2H2's by at least 1.1 eV. On a real face they may stay, or react in another way.", "route": "One closed route along that cycle's net flows, for one unit of Ni. Others run beside it, so its net reaction needn't be the balance. On balance this route takes up no CH3OH.", "net": {"reaction": "Ni(CH2CHCH2)2(g) + 6 O2(g) → Ni(s) + 6 CO2(g) + 5 H2(g)", "electronic energy, and free energy at 200, 300 and 400 °C with each gas at 1 bar, in eV": {"rev-vdW-DF2": [-24.52, -27.14, -27.55, -27.97], "r²SCAN+rVV10": [-23.93, -26.55, -26.96, -27.39], "optB88-vdW": [-24.65, -27.28, -27.69, -28.11], "RPBE": [-23.97, -26.6, -27.01, -27.43]}, "agreement": "The functionals agree on the sign at 300 °C, where they differ by up to 0.73 eV, or 3% of its mean size.", "by_other_methods": {"about": "Enthalpy at 298 K, partly from measurement. The gases and the solid's free atoms are in each method, in Gaussians, with rev-vdW-DF2's vibrations. The atoms condense by their elements' measured enthalpies of sublimation (CRC Handbook, 2000), and a compound forms from its elements in rev-vdW-DF2. It has no spin–orbit coupling, whose lowering of a heavy atom would put deposition further downhill. No rate or simulation uses it. Against the tabulated enthalpies of 12 reductions of gaseous halides and oxides by H₂, the mean absolute error was 0.46 eV (20% of the mean size) in ωB97M-V, 0.55 (23%) in ωB97M(2) and 0.35 (15%) in CCSD(T). So ωB97M-V missed our pass mark (0.5 eV and 15%). On the 26 reactions by which the slabs' methods were checked, the mean absolute error was 0.72 eV (21% of the mean size) in ωB97M-V, 0.85 (25%) in ωB97M(2) and 0.32 (9.4%) in CCSD(T). On the 3 that burn ligands, the mean absolute error was 1.68 eV (2.7% of the mean size) in ωB97M-V, 1.68 (2.7%) in ωB97M(2) and 0.32 (2.1%) in CCSD(T) (on the 1 that gave a value). No scored case had Rh or Ir. The double hybrid ωB97M(2) can break down on Ni and Co complexes: it gives 4.0 eV for Ni(CO)4 → Ni + 4 CO, over twice CCSD(T)'s 1.9. No scored case had Co.", "enthalpy_at_25_°C_eV": {"CCSD(T)": -26.04, "ωB97M-V": -26.39, "ωB97M(2)": -24.89}}}, "doses": [{"dose": "Ni(CH2CHCH2)2", "sum": "Ni(CH2CHCH2)2(g) → Ni(s) + 7/2 H2(g) + 3 CHC*", "steps": [{"step": "Ni(CH2CHCH2)2(g) → Ni(CH2CHCH2)2*", "rev-vdW-DF2": [-2.07, 0.0, 3.8, 3.8, 3.8], "r²SCAN+rVV10": [-2.34, 0.0, 3.8, 3.8, 3.8], "optB88-vdW": [-1.94, 0.0, 3.8, 3.8, 3.8], "RPBE": [-0.03, 0.0, -0.3, -0.4, -0.4]}, {"step": "Ni(CH2CHCH2)2* → Ni(CH2CHCH2)(CH2CHCH)* + H*", "rev-vdW-DF2": [-0.48, 0.53, 8.9, 9.7, 10.3], "r²SCAN+rVV10": [-0.52, 0.54, 8.9, 9.7, 10.3], "optB88-vdW": [-0.47, 0.57, 8.6, 9.4, 10.0], "RPBE": [-0.61, 0.6, 8.2, 9.2, 9.8], "bonds_at_the_saddle": "C–H 1.74 Å", "log10_prefactor": 14.4}, {"step": "Ni(CH2CHCH2)(CH2CHCH)* → Ni(CH2CHCH2)* + CH2CHCH*", "rev-vdW-DF2": [0.31, 0.48, 7.5, 8.3, 8.9], "r²SCAN+rVV10": [0.43, 0.43, 8.3, 8.9, 9.4], "optB88-vdW": [0.3, 0.52, 7.1, 7.9, 8.6], "RPBE": [0.16, 0.76, 4.6, 5.9, 6.8], "bonds_at_the_saddle": "Ni–C 3.12 Å", "log10_prefactor": 12.5}, {"step": "Ni(CH2CHCH2)* → Ni* + CH2CHCH2*", "rev-vdW-DF2": [0.11, 0.42, 7.8, 8.5, 9.0], "r²SCAN+rVV10": [-0.05, 0.32, 8.9, 9.4, 9.8], "optB88-vdW": [0.26, 0.46, 7.4, 8.1, 8.7], "RPBE": [0.72, 0.9, 2.7, 4.3, 5.4], "bonds_at_the_saddle": "Ni–C 2.65 Å", "log10_prefactor": 12.2}, {"step": "CH2CHCH2* → CH2CHCH* + H*", "rev-vdW-DF2": [0.0, 0.55, 8.3, 9.1, 9.7], "r²SCAN+rVV10": [0.01, 0.59, 7.9, 8.8, 9.4], "optB88-vdW": [0.04, 0.6, 7.8, 8.7, 9.4], "RPBE": [0.07, 0.62, 7.5, 8.5, 9.2], "bonds_at_the_saddle": "C–H 1.75 Å", "log10_prefactor": 14.0}, {"step": "CH2CHCH* → CHCHCH* + H*", "times": "2", "rev-vdW-DF2": [-0.13, 0.45, 9.5, 10.1, 10.6], "r²SCAN+rVV10": [-0.06, 0.5, 8.9, 9.7, 10.3], "optB88-vdW": [-0.11, 0.49, 9.0, 9.8, 10.3], "RPBE": [-0.05, 0.51, 8.8, 9.6, 10.2], "bonds_at_the_saddle": "C–H 1.70 Å", "log10_prefactor": 14.1}, {"step": "CHCHCH* → C2H2* + CH*", "times": "2", "rev-vdW-DF2": [-0.28, 0.75, 5.2, 6.6, 7.6], "r²SCAN+rVV10": [-0.17, 0.81, 4.7, 6.1, 7.1], "optB88-vdW": [-0.23, 0.83, 4.5, 6.0, 7.0], "RPBE": [-0.25, 0.81, 4.7, 6.1, 7.2], "bonds_at_the_saddle": "C–C 1.98 Å", "log10_prefactor": 13.2}, {"step": "2 CH* → C2H2*", "rev-vdW-DF2": [-0.32, 0.75, 5.0, 6.5, 7.4], "r²SCAN+rVV10": [-0.52, 0.66, 6.0, 7.3, 8.1], "optB88-vdW": [-0.28, 0.78, 4.6, 6.1, 7.2], "RPBE": [-0.31, 0.78, 4.7, 6.2, 7.2], "bonds_at_the_saddle": "C–C 1.90 Å", "log10_prefactor": 13.0}, {"step": "C2H2* → CHC* + H*", "times": "3", "rev-vdW-DF2": [0.31, 1.13, 2.9, 4.8, 6.1], "r²SCAN+rVV10": [0.29, 1.13, 2.9, 4.8, 6.2], "optB88-vdW": [0.34, 1.17, 2.4, 4.4, 5.8], "RPBE": [0.39, 1.24, 1.7, 3.9, 5.3], "bonds_at_the_saddle": "C–H 1.77 Å", "log10_prefactor": 14.7}, {"step": "2 H* → H2*, with no saddle by assumption", "times": "7/2", "note": "Many starts of H2* fell apart as they relaxed on the learned potential PET-MAD, so the simulation lets it split and rejoin with no saddle, beside any path that has one. DFT didn't test that.", "reaction_energy_eV": {"rev-vdW-DF2": 0.82, "r²SCAN+rVV10": 0.85, "optB88-vdW": 0.79, "RPBE": 0.76}}, {"step": "H2* → H2(g)", "times": "7/2", "rev-vdW-DF2": [0.26, 0.26, 11.8, 12.2, 12.4], "r²SCAN+rVV10": [0.35, 0.35, 10.9, 11.4, 11.7], "optB88-vdW": [0.2, 0.2, 12.5, 12.7, 12.9], "RPBE": [0.0, 0.0, 13.0, 13.1, 13.1], "log10_prefactor": 14.4}, {"step": "Ni* → Ni(s)", "reaction_energy_eV": {"rev-vdW-DF2": -1.17, "r²SCAN+rVV10": -1.26, "optB88-vdW": -1.11, "RPBE": -1.05}}]}, {"dose": "O2", "sum": "6 O2(g) + 3 CHC* → 6 CO2(g) + 3/2 H2(g)", "steps": [{"step": "O2(g) → O2*", "times": "6", "rev-vdW-DF2": [-1.67, 0.0, 5.2, 5.1, 5.1], "r²SCAN+rVV10": [-1.82, 0.0, 5.2, 5.1, 5.1], "optB88-vdW": [-1.73, 0.0, 5.2, 5.1, 5.1], "RPBE": [-0.91, 0.0, 5.2, 5.1, 5.1]}, {"step": "O2* → 2 O*, with no saddle by assumption", "times": "6", "note": "Many starts of O2* fell apart as they relaxed on the learned potential PET-MAD, so the simulation lets it split and rejoin with no saddle, beside any path that has one. DFT didn't test that.", "reaction_energy_eV": {"rev-vdW-DF2": -3.28, "r²SCAN+rVV10": -3.46, "optB88-vdW": -3.27, "RPBE": -3.09}}, {"step": "CHC* + O* → CHCO*", "times": "3", "rev-vdW-DF2": [0.09, 1.81, -5.9, -2.6, -0.2], "r²SCAN+rVV10": [0.19, 1.97, -7.6, -4.0, -1.4], "optB88-vdW": [0.12, 1.82, -6.0, -2.7, -0.3], "RPBE": [-0.1, 1.78, -5.6, -2.3, 0.0], "bonds_at_the_saddle": "C–O 1.85 Å", "log10_prefactor": 13.3}, {"step": "CHCO* → CO* + CH*", "times": "3", "rev-vdW-DF2": [-0.83, 0.31, 10.2, 10.8, 11.2], "r²SCAN+rVV10": [-0.58, 0.49, 8.3, 9.2, 9.8], "optB88-vdW": [-0.88, 0.3, 10.3, 10.9, 11.2], "RPBE": [-0.91, 0.24, 10.9, 11.4, 11.7], "bonds_at_the_saddle": "C–C 1.80 Å", "log10_prefactor": 13.5}, {"step": "CH* + O* → HCO*", "times": "3", "rev-vdW-DF2": [0.52, 1.46, -2.2, 0.5, 2.4], "r²SCAN+rVV10": [0.6, 1.5, -2.7, 0.2, 2.1], "optB88-vdW": [0.49, 1.47, -2.3, 0.4, 2.4], "RPBE": [0.38, 1.47, -2.3, 0.5, 2.4], "bonds_at_the_saddle": "C–O 1.78 Å", "log10_prefactor": 13.4}, {"step": "HCO* → CO* + H*", "times": "3", "rev-vdW-DF2": [-1.26, 0.21, 11.3, 11.7, 11.9], "r²SCAN+rVV10": [-1.22, 0.16, 11.8, 12.1, 12.2], "optB88-vdW": [-1.21, 0.25, 10.9, 11.3, 11.6], "RPBE": [-1.31, 0.22, 11.2, 11.6, 11.8], "bonds_at_the_saddle": "C–H 1.17 Å", "log10_prefactor": 13.5}, {"step": "CO* + O* → CO2*", "times": "6", "rev-vdW-DF2": [1.13, 1.62, -3.8, -0.8, 1.4], "r²SCAN+rVV10": [1.22, 1.52, -2.7, 0.1, 2.1], "optB88-vdW": [1.07, 1.62, -3.7, -0.7, 1.4], "RPBE": [0.49, 1.59, -3.4, -0.5, 1.6], "bonds_at_the_saddle": "O–C 1.59 Å", "log10_prefactor": 13.5}, {"step": "CO2* → CO2(g)", "times": "6", "rev-vdW-DF2": [0.15, 0.15, 12.5, 12.6, 12.7], "r²SCAN+rVV10": [0.22, 0.22, 11.8, 12.0, 12.2], "optB88-vdW": [0.21, 0.21, 11.9, 12.1, 12.3], "RPBE": [-0.08, 0.0, 13.0, 13.1, 13.1], "log10_prefactor": 14.0}, {"step": "2 H* → H2*, with no saddle by assumption", "times": "3/2", "values": "as above"}, {"step": "H2* → H2(g)", "times": "3/2", "values": "as above"}]}]}, "competing_reactions": {"fastest_steps_of_each_reactant_and_ligand": {"Ni(CH2CHCH2)2*": [{"step": "Ni(CH2CHCH2)2* → Ni(CH2CHCH2)* + CH2CHCH2*", "note": "Its top is the highest of several saddles.", "rev-vdW-DF2": [-0.16, 0.36, 9.3, 10.0, 10.5], "r²SCAN+rVV10": [-0.11, 0.38, 9.1, 9.8, 10.3], "optB88-vdW": [-0.21, 0.27, 10.2, 10.7, 11.1], "RPBE": [-0.51, 0.33, 9.6, 10.3, 10.7], "bonds_at_the_saddle": "Ni–C 3.30 Å", "log10_prefactor": 13.1}, {"step": "Ni(CH2CHCH2)2* → Ni(CH2CHCH2)(CH2CHCH)* + H*", "values": "as above"}, {"step": "Ni(CH2CHCH2)2* + O* → Ni(CH2CHCH2)(CH2CHCH)* + OH*", "rev-vdW-DF2": [-0.25, 1.07, 3.3, 5.0, 6.3], "r²SCAN+rVV10": [-0.49, 0.9, 5.1, 6.5, 7.6], "optB88-vdW": [-0.29, 1.09, 3.1, 4.9, 6.2], "RPBE": [-0.43, 1.1, 2.9, 4.8, 6.1], "bonds_at_the_saddle": "C–H 1.44 Å, H–O 1.27 Å", "log10_prefactor": 14.5}, {"step": "Ni(CH2CHCH2)2* → Ni(CH2CHCH2)2(g)", "rev-vdW-DF2": [2.07, 2.07, -4.6, -0.7, 2.0], "r²SCAN+rVV10": [2.34, 2.34, -7.5, -3.1, 0.0], "optB88-vdW": [1.94, 1.94, -3.2, 0.5, 3.0], "RPBE": [0.03, 0.03, 13.0, 13.1, 13.1], "log10_prefactor": 17.6}], "O2*": [{"step": "O2* → 2 O*", "rev-vdW-DF2": [-3.28, 0.04, 12.4, 12.4, 12.5], "r²SCAN+rVV10": [-3.46, 0.01, 12.7, 12.7, 12.7], "optB88-vdW": [-3.27, 0.04, 12.3, 12.4, 12.4], "RPBE": [-3.09, 0.07, 12.0, 12.1, 12.2], "bonds_at_the_saddle": "O–O 1.51 Å", "log10_prefactor": 12.7}, {"step": "O2* → O2(g)", "rev-vdW-DF2": [1.67, 1.67, -0.8, 2.2, 4.2], "r²SCAN+rVV10": [1.82, 1.82, -2.5, 0.8, 3.1], "optB88-vdW": [1.73, 1.73, -1.4, 1.7, 3.8], "RPBE": [0.91, 0.91, 7.3, 8.9, 10.0], "log10_prefactor": 16.9}], "CH3OH*": [{"step": "CH3OH* → CH3OH(g)", "rev-vdW-DF2": [0.58, 0.58, 10.4, 11.3, 11.9], "r²SCAN+rVV10": [0.75, 0.75, 8.6, 9.8, 10.6], "optB88-vdW": [0.63, 0.63, 9.8, 10.8, 11.5], "RPBE": [0.0, 0.0, 13.0, 13.1, 13.1], "log10_prefactor": 16.4}, {"step": "CH3OH* → CH2OH* + H*", "rev-vdW-DF2": [0.05, 0.81, 5.7, 6.9, 7.7], "r²SCAN+rVV10": [0.02, 0.98, 3.8, 5.4, 6.5], "optB88-vdW": [0.19, 0.91, 4.6, 6.0, 7.0], "RPBE": [0.42, 0.93, 4.5, 5.9, 6.9], "bonds_at_the_saddle": "C–H 1.56 Å", "log10_prefactor": 14.0}, {"step": "CH3OH* → CH3O* + H*", "rev-vdW-DF2": [-0.59, 0.9, 5.5, 6.9, 7.8], "r²SCAN+rVV10": [-0.82, 0.88, 5.8, 7.1, 8.0], "optB88-vdW": [-0.56, 0.95, 5.0, 6.4, 7.4], "RPBE": [-0.31, 1.06, 3.8, 5.4, 6.6], "bonds_at_the_saddle": "O–H 1.31 Å", "log10_prefactor": 14.8}], "CH2CHCH2*": [{"step": "CH2CHCH2* → CH2CHCH* + H*", "values": "as above"}, {"step": "CH2CHCH2* + O* → CH2CHCH* + OH*", "rev-vdW-DF2": [0.22, 1.23, 1.1, 3.2, 4.7], "r²SCAN+rVV10": [0.05, 1.14, 2.0, 3.9, 5.3], "optB88-vdW": [0.23, 1.28, 0.6, 2.7, 4.3], "RPBE": [0.25, 1.26, 0.8, 2.9, 4.4], "bonds_at_the_saddle": "C–H 1.44 Å, H–O 1.28 Å", "log10_prefactor": 14.0}]}, "the_precursor_alone": {"about": "One dose and purge of the precursor on the clean face at 400 °C, in rev-vdW-DF2's simulation.", "gases_given_off_less_taken_up_per_nm2": {"C2H2(g)": 24, "H2(g)": 24, "Ni(CH2CHCH2)2(g)": -9.5}, "left_on_each_nm2": {"C2*": 4.7, "C*": 0.093}, "one_of_its_routes": "Ni(CH2CHCH2)2(g) → Ni(s) + 3 C2H2(g) + 2 H2(g)", "steps": [{"step": "Ni(CH2CHCH2)2(g) → Ni(CH2CHCH2)2*", "values": "as above"}, {"step": "Ni(CH2CHCH2)2* → Ni(CH2CHCH2)(CH2CHCH)* + H*", "values": "as above"}, {"step": "Ni(CH2CHCH2)(CH2CHCH)* → Ni(CH2CHCH2)* + CH2CHCH*", "values": "as above"}, {"step": "Ni(CH2CHCH2)* → Ni* + CH2CHCH2*", "values": "as above"}, {"step": "CH2CHCH2* → CH2CHCH* + H*", "values": "as above"}, {"step": "CH2CHCH* → CHCHCH* + H*", "times": "2", "values": "as above"}, {"step": "CHCHCH* → C2H2* + CH*", "times": "2", "values": "as above"}, {"step": "2 CH* → C2H2*", "values": "as above"}, {"step": "C2H2* → C2H2(g)", "times": "3", "rev-vdW-DF2": [2.83, 2.83, -12.8, -7.6, -4.0], "r²SCAN+rVV10": [2.99, 2.99, -14.6, -9.1, -5.3], "optB88-vdW": [2.65, 2.65, -10.9, -6.1, -2.7], "RPBE": [1.99, 1.99, -3.9, -0.3, 2.2], "log10_prefactor": 17.2}, {"step": "2 H* → H2*, with no saddle by assumption", "times": "2", "values": "as above"}, {"step": "H2* → H2(g)", "times": "2", "values": "as above"}, {"step": "Ni* → Ni(s)", "values": "as above"}]}, "by_thermodynamics": {"about": "Each reactant's most favourable overall reaction by itself or with the film, whatever its rate, among the calculated solids and this network's gases, by rev-vdW-DF2's free energy at 300 °C.", "Ni(CH2CHCH2)2": {"reaction": "Ni(CH2CHCH2)2(g) → Ni(s) + 7/2 C(s) + 5/2 CH4(g)", "electronic energy, and free energy at 200, 300 and 400 °C with each gas at 1 bar, in eV": {"rev-vdW-DF2": [-3.86, -4.63, -4.77, -4.91], "r²SCAN+rVV10": [-4.01, -4.77, -4.92, -5.06], "optB88-vdW": [-3.89, -4.66, -4.8, -4.94], "RPBE": [-3.27, -4.04, -4.18, -4.32]}, "agreement": "The functionals agree on the sign at 300 °C, where they differ by up to 0.74 eV, or 16% of its mean size."}, "O2": {"reaction": "2 Ni(s) + O2(g) → 2 NiO(s)", "electronic energy, and free energy at 200, 300 and 400 °C with each gas at 1 bar, in eV": {"rev-vdW-DF2": [-2.99, -2.14, -1.96, -1.79], "r²SCAN+rVV10": [-5.02, -4.16, -3.99, -3.82], "optB88-vdW": [-3.4, -2.54, -2.37, -2.2], "RPBE": [-2.08, -1.22, -1.05, -0.88]}, "agreement": "The functionals agree on the sign at 300 °C, where they differ by up to 2.94 eV, or 126% of its mean size."}, "CH3OH": {"reaction": "CH3OH(g) → 1/4 CO2(g) + 3/4 CH4(g) + 1/2 H2O(g)", "electronic energy, and free energy at 200, 300 and 400 °C with each gas at 1 bar, in eV": {"rev-vdW-DF2": [-0.68, -0.99, -1.04, -1.09], "r²SCAN+rVV10": [-0.7, -1.01, -1.06, -1.11], "optB88-vdW": [-0.68, -0.99, -1.04, -1.1], "RPBE": [-0.78, -1.09, -1.15, -1.2]}, "agreement": "The functionals agree on the sign at 300 °C, where they differ by up to 0.11 eV, or 10% of its mean size."}}, "decomposition_in_the_gas": {"method": "Single points in Gaussian bases in our DFT code, on PBE0-D3(BJ) structures, for the single steps that a search with the learned potential OrbMol-v2 found likeliest. Saddles have transition-state theory's rates, and bonds that break without one a ceiling, from rejoining at every collision. The rates are for 10 Pa of the vapour in 100 Pa of N2, and are forward ones alone, so less is lost where the products rejoin. Surfaces, chains and routes of several steps aren't counted, and can be far faster. Against 5 measured rates of silanes' and aluminium alkyls' eliminations at high pressure, the rates were off by a mean factor of 18.1 in ωB97M-V, 19.8 in PBE0-D3(BJ) and 86.0 in r²SCAN-D4. As free-energy barriers, in ωB97M-V, 8 differences between them of over 0.2 eV (0.68 on average) were 29% off, and 100% had the right sign. So ωB97M-V missed our pass mark (tenfold, with differences under 50% off and 85% right in sign). No transition metal's rate was checked, nor the slowing at low pressure. These rates aren't in the simulation.", "Ni(CH2CHCH2)2": {"fastest_at_400_°C": "Ni(CH2CHCH2)2 → Ni + CH2CHCH2CH2CHCH2", "doubts": ["Some of these results are doubtful; see the notes after them."], "log10 of a ceiling on the calculated channels' forward rate per second at 200, 300 and 400 °C": {"ωB97M-V": [-9.1, -4.5, -1.2], "PBE0-D3(BJ)": [-11.0, -6.0, -2.5], "r²SCAN-D4": [-18.6, -11.8, -7.0], "ωB97M(2)": [-25.7, -17.7, -12.1], "CCSD(T)": [-18.4, -12.1, -7.7]}, "notes_on_the_results": {"doubts": ["The fastest channel, Ni(CH2CHCH2)2 → Ni + CH2CHCH2CH2CHCH2, needs a change of spin, so its real rate may be lower by many powers of ten.", "ωB97M-V's energy of Ni(CH2CHCH2)2 → Ni + CH2CHCH2CH2CHCH2 is 84 kJ/mol below CCSD(T)'s 334 (both electronic), so the main value is unsure.", "The energy of Ni(CH2CHCH2)2 → Ni + CH2CHCH2CH2CHCH2 by ωB97M(2) lies 66 kJ/mol outside the other functionals' 250 to 357 (all electronic). Either side may be wrong."]}}, "O2": {"fastest_at_400_°C": "O2 → 2 O", "log10 of a ceiling on the calculated channels' forward rate per second at 200, 300 and 400 °C": {"ωB97M-V": [-48.3, -38.7, -32.0], "PBE0-D3(BJ)": [-49.1, -39.4, -32.5], "r²SCAN-D4": [-51.4, -41.2, -34.1], "ωB97M(2)": [-47.9, -38.4, -31.7], "CCSD(T)": [-45.8, -36.6, -30.2]}}, "CH3OH": {"fastest_at_400_°C": "CH3OH → CH3 + OH", "log10 of a ceiling on the calculated channels' forward rate per second at 200, 300 and 400 °C": {"ωB97M-V": [-27.2, -20.1, -15.0], "PBE0-D3(BJ)": [-26.3, -19.3, -14.4], "r²SCAN-D4": [-24.5, -17.9, -13.2], "ωB97M(2)": [-27.5, -20.3, -15.2], "CCSD(T)": [-26.8, -19.7, -14.8]}}}}, "simulated_growth": {"about": "Simulated every 25 °C. Growth is the metal's atoms a nm² in the last cycle, and counts from 0.15. It's unlimited, as in chemical vapour deposition, if it's over 30 or if a dose of the precursor by itself still deposits over a quarter as much after 200 to 1,900 s of it, on the shared steps, which lack any traps or routes that this cycle's add. That deposit may then still be changing, by tenfold or more. What one reactant deposits otherwise is named at about that share, and etching is a net loss of the metal. Such rates assume an endless supply of gas. Self-limited growth needn't be saturated, since the cycle may clear the residues that stop a reactant by itself. A window is where growth is self-limited, the metal's share of the deposit is within 9 at.% of the film's, the precursor doesn't go on depositing with its residues, and no foreign solid is named. One is named only if it's favoured at the end of every dose (in unlimited growth, of the precursor's), among the elements and the incomplete set of compounds, nearly all binary, that were calculated. The face also has to hold over one atom a nm² of each of its foreign elements, even if only in whole ligands, so a solid may be favoured within a window too. Of several, the one that gains most for each of its atoms is named, though another may be more stable. Wherever growth passed those tests as self-limited, up to five cycles were also run with the precursor's dose 100 times as long, and likewise with that of any co-reactant with Al or Zn. The precursor's part of a deposit is its metal, and that co-reactant's is all the rest. Unless that part was then under 4.5 atoms a nm², or under 7.5 times the usual growth, whole runs followed with the dose 10 and 100 times as long, and one that swings gives its mean. A rise from one length to the next is steep if each usual dose's length adds over 0.15 atoms a nm², and over a quarter of the usual growth. Growth doesn't count as self-limited where that part passes 45 atoms a nm² (80 for the precursor on a metal, with a co-reactant of Si or B, or with one of Al or Zn where the precursor alone deposits under 0.15) with or after a steep rise, even if it then levels off. Where the hundredfold dose gave under 45, but over 13.5 and over 22.5 times the usual growth, a dose 1,000 times as long was run too, which counts only if its own rise is steep. All those runs start from the clean face, which a longer dose can poison sooner, so a rise can be missed. The amounts are given up to 400 °C, and not for the further runs. All four functionals put every checked deposition from a halide, a carbonyl or RuO4 too far uphill, by about half of its enthalpy's mean size, so a lack of growth, or etching, may be false even where they agree.", "doubt": "With no Hubbard U, rev-vdW-DF2 forms NiO from its elements with a static energy of -1.50 eV, 40% less in size than r²SCAN+rVV10's -2.51, so it may miss an oxide. The precursor's carbon has no sink in the model's main runs, so any that stays shuts the face, and limits the growth by assumption. A lack of deposition by the precursor alone, or a window's upper end, is therefore no sign that it's stable. In the other limit, if its carbon can also become graphite with no barrier, which may be too easy, the precursor alone first goes on depositing at 150 °C in rev-vdW-DF2. Only bare C atoms and chains become graphite, so any other fragments can jam the face, and delay that by over 100 K. NiO leaves as fast as its vapour pressure in the model allows at 550 to 650 °C in RPBE. That rate is an upper bound, and the pressure can be several powers of ten off, so any etching, onset or end of growth there is unsure. Near or below the simulated amounts of O*, DFT's layers rebuild the face or react, so their saturation is unsure, and a real face may go on reacting. Whether rev-vdW-DF2 has a window rests on which adsorbates are assumed to crowd each other.", "rev-vdW-DF2": {"outcomes": {"50 to 100 °C": "no growth of Ni, with solid NiO favoured", "125 to 225 °C": "self-limited growth", "250 °C": "growth; the deposit rises steeply with a longer dose of Ni(CH2CHCH2)2, to several layers", "275 to 400 °C": "unlimited growth, with solid C favoured", "425 to 475 °C": "unlimited growth, with solid C favoured; the precursor by itself deposits more if its residues can form Ni3C (which is unstable to its elements at 300 °C, and so stands for an impure film)", "500 to 650 °C": "unlimited growth, with solid C favoured"}, "°C": [100, 150, 200, 250, 300, 350, 400], "Ni in a cycle": [0, 0.86, 1.7, 2.3, 3.6, 5.8, 8.9], "Ni from the precursor alone, with no sink for its carbon": [0, 0.011, 0.11, 0.49, 1.3, 3.2, 7.0], "Ni from the precursor alone, if its residues can form solids, and its carbon graphite, with no barrier": [0, 0.76, 9.8, 160, 1800, 14000, 76000], "atoms a nm² in a cycle with longer doses of Ni(CH2CHCH2)2": {"200 °C": {"times as long": [1, 10, 100], "Ni": [1.7, 2.9, 14]}, "225 °C": {"times as long": [1, 10, 100], "Ni": [1.9, 4.9, 35]}, "250 °C": {"times as long": [1, 10, 100], "Ni": [2.3, 8.3, 68]}}, "C left in broken ligands by its first dose": [10, 11, 9.6, 9.5, 9.5, 9.5, 9.5], "at_100_°C_where_the_cycles_give_no_growth": {"left_on_each_nm2": {"O*": 12, "NiO(CH2CHCH2)*": 3.1}}}, "r²SCAN+rVV10": {"outcomes": {"50 to 75 °C": "no growth of Ni, with solid NiO favoured", "100 °C": "self-limited growth, with solid NiO favoured", "125 °C": "no growth of Ni, with solid NiO favoured", "150 to 300 °C": "self-limited growth", "325 °C": "growth; the deposit rises steeply with a longer dose of Ni(CH2CHCH2)2, to several layers", "350 to 650 °C": "unlimited growth, with solid C favoured"}, "°C": [100, 150, 200, 250, 300, 350, 400], "Ni in a cycle": [0.25, 0.3, 1.6, 1.7, 2.3, 3.0, 2.6], "Ni from the precursor alone, with no sink for its carbon": [0, 0, 0.0081, 0.043, 0.26, 1.2, 2.2], "Ni from the precursor alone, if its residues can form solids, and its carbon graphite, with no barrier": [0, 0.62, 8.5, 140, 1700, 13000, 74000], "atoms a nm² in a cycle with longer doses of Ni(CH2CHCH2)2": {"275 °C": {"times as long": [1, 10, 100], "Ni": [1.9, 4.0, 25]}, "300 °C": {"times as long": [1, 10, 100], "Ni": [2.3, 7.2, 57]}, "325 °C": {"times as long": [1, 10, 100], "Ni": [2.7, 12, 110]}}, "C left in broken ligands by its first dose": [10, 11, 9.7, 9.5, 9.5, 9.5, 9.5], "at_75_°C_where_the_cycles_give_no_growth": {"left_on_each_nm2": {"O*": 13, "NiO(CH2CHCH2)*": 3.0}}}, "optB88-vdW": {"outcomes": {"50 to 100 °C": "no growth of Ni, with solid NiO favoured", "125 to 200 °C": "self-limited growth", "225 to 650 °C": "unlimited growth, with solid C favoured"}, "°C": [100, 150, 200, 250, 300, 350, 400], "Ni in a cycle": [0, 1.2, 2.1, 4.5, 19, 51, 77], "Ni from the precursor alone, with no sink for its carbon": [0, 0.051, 0.25, 2.0, 14, 46, 75], "Ni from the precursor alone, if its residues can form solids, and its carbon graphite, with no barrier": [0.0069, 0.29, 5.3, 67, 790, 6300, 36000], "atoms a nm² in a cycle with longer doses of Ni(CH2CHCH2)2": {"200 °C": {"times as long": [1, 10, 100], "Ni": [2.1, 5.2, 36]}}, "C left in broken ligands by its first dose": [13, 11, 9.5, 9.5, 9.5, 9.5, 9.5], "at_100_°C_where_the_cycles_give_no_growth": {"left_on_each_nm2": {"O*": 12, "NiO(CH2CHCH2)*": 3.1}}}, "RPBE": {"outcomes": {"50 to 175 °C": "no growth of Ni, with solid NiO favoured", "200 to 575 °C": "no growth of Ni", "600 to 650 °C": "etching"}, "°C": [100, 150, 200, 250, 300, 350, 400], "Ni in a cycle": [0, 0, 0, 0.01, 0.019, 0.031, 0.047], "Ni from the precursor alone, with no sink for its carbon": [0, 0, 0, 0, 0.0069, 0.012, 0.02], "Ni from the precursor alone, if its residues can form solids, and its carbon graphite, with no barrier": [0, 0, 0.0061, 0.011, 0.019, 0.031, 0.047], "C left in broken ligands by its first dose": [0.0079, 0.019, 0.036, 0.067, 0.11, 0.18, 0.27], "at_400_°C_where_the_cycles_give_no_growth": {"left_on_each_nm2": {"O*": 5.2}, "most_limiting_step": "Ni(CH2CHCH2)2* → Ni(CH2CHCH2)* + CH2CHCH2*, in the dose and purge of Ni(CH2CHCH2)2. Its barrier on the bare face is 0.33 eV. Made ten times faster both ways, it raises the growth a few cycles later from 0.047 to 0.36, the most of 38 tried that pile up no residue. Over the last 20 of 200 more cycles the mean growth is 0.36 with that haste, and 0.047 without."}}, "rev-vdW-DF2, if every adsorbate crowds every other": {"50 to 225 °C": "no growth of Ni, with solid NiO favoured", "250 to 325 °C": "unlimited growth, with solid C favoured", "350 °C": "no growth of Ni, with solid NiO favoured", "375 to 650 °C": "unlimited growth, with solid C favoured"}}, "one_simulated_cycle": {"about": "Cycle 3 of rev-vdW-DF2's simulation at 200 °C, on each nm². Only the largest amounts are given.", "doses": [{"dose": "Ni(CH2CHCH2)2", "gases_given_off_less_taken_up": {"CO(g)": 9.1, "H2(g)": 5.7, "Ni(CH2CHCH2)2(g)": -1.7, "C2H2(g)": 0.44, "CO2(g)": 0.02}, "left_after_its_purge": {"O*": 4.7, "CHC*": 4.1, "C2H2*": 0.45, "C2*": 0.22}}, {"dose": "O2", "gases_given_off_less_taken_up": {"O2(g)": -12, "CO2(g)": 9.6, "H2(g)": 1.8, "H2O(g)": 0.7}, "left_after_its_purge": {"O*": 9.5}}, {"dose": "CH3OH", "gases_given_off_less_taken_up": {"H2(g)": 22, "CH3OH(g)": -12, "CO2(g)": 2.9, "H2O(g)": 1.8, "CO(g)": 0.039, "HCHO(g)": 0.024}, "left_after_its_purge": {"CO*": 9.1, "O*": 4.7}}]}, "simulated_window_up_to_400_°C": {"rev-vdW-DF2": "125 to 225 °C", "r²SCAN+rVV10": "150 to 300 °C", "optB88-vdW": "125 to 200 °C", "RPBE": "none", "agreement": "The functionals disagree on whether there is one.", "rev-vdW-DF2, if every adsorbate crowds every other": "none", "what the precursor's own deposition leaves of each window if its carbon can also become graphite with no barrier": {"rev-vdW-DF2": "125 °C", "r²SCAN+rVV10": "none", "optB88-vdW": "125 to 150 °C"}, "caveat": "Within rev-vdW-DF2's window, a long dose of the precursor by itself favours solid C. It might go on decomposing on that solid, which the model can't show, so a real window may end far lower.", "solids_within_a_cycle": "At 200 °C rev-vdW-DF2 favours solid C after Ni(CH2CHCH2)2, by 1.19 eV an atom; and NiO after O2, by 0.46 eV an atom; and C after CH3OH, by 0.51 eV an atom. The model keeps such atoms on top, for another dose to remove, so a real film may be less pure, or that solid.", "self-limited growth, without the window's other conditions": {"rev-vdW-DF2": "125 to 225 °C", "r²SCAN+rVV10": "100 and 150 to 300 °C", "optB88-vdW": "125 to 200 °C", "RPBE": "none"}}}